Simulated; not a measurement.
{"formula": "La6NiIr2", "space_group": "P2_1/c", "property": "plasma frequency and Fermi velocity", "method": {"name": "r²SCAN", "program": "The DFT code and BoltzTraP2 26.3.1", "known_error": "In our tests on 28 metals, its plasma frequencies missed the measured ones by 13% in the median and were mostly too high, most of all in the magnets Fe and FeSn, at 1.7 and 2.6 times the measured."}, "notes": ["BoltzTraP2 interpolated the bands from 2170 irreducible k-points. The sums over the Fermi surface are at 300 K, without spin–orbit coupling. The plasma frequency is Drude's, unscreened. All electrons are taken to have one mean free path λ, which isn't calculated. Correlations that make electrons heavier are left out."], "values": {"plasma_frequency_eV": 1.98, "rms_fermi_velocity_1e5_m_per_s": 2.12, "resistivity_times_mean_free_path_1e-16_ohm_m2": 28.8, "lowest_plasma_frequency_eV": 1.82, "highest_plasma_frequency_eV": 2.09, "resistivity_times_mean_free_path_along_best_axis_1e-16_ohm_m2": 25.7, "resistivity_times_mean_free_path_along_worst_axis_1e-16_ohm_m2": 32.1}, "structure": {"cell": {"a": 6.959, "b": 7.394, "c": 12.28, "beta": 120.31}, "sites": [["La", "4e", 0.0783, 0.064, 0.2481], ["La", "4e", 0.2775, 0.6799, 0.0926], ["La", "4e", 0.3807, 0.1758, 0.0626], ["Ni", "2a", 0, 0, 0], ["Ir", "4e", 0.3275, 0.1094, 0.7856]], "relaxed_in": "r²SCAN", "starting_structure": "a calculated one from the Alexandria database"}, "ground_state": {"method": "r²SCAN", "program": "dft", "energy_above_hull_meV_per_atom": 39, "magnetic_order": "none"}, "notes_on_the_results": {"notes": ["The plasma frequency is 2.09 eV at 11° from the normal to the ab plane, 2.03 along b and 1.82 at 11° from a, with a root mean square of 1.98. On their own k-mesh, these sums have 1.01 states per eV and atom at the Fermi level.", "The resistivity times λ is 25.7 × 10⁻¹⁶ Ω m² at 10° from the normal to the ab plane, 29.2 along b and 32.1 at 10° from a, with a harmonic mean of 28.8."]}, "run_times": {"this_property": ["r²SCAN single point with band energies, 12 runs (18 atoms, 90 k-points): from 53 s (bands at 45 k-points) to 3.0 min (bands at 723 k-points) on 16 vCPUs, summing to 23 min.", "BoltzTraP2, band interpolation and Boltzmann transport, 5 runs (18 atoms, 12 bands): from 3 s (45 irreducible k-points) to 24 s (2,170 irreducible k-points) on 4 vCPUs (AMD EPYC), summing to 40 s.", "Together these used 6.1 vCPU-hours."]}}